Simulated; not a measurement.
{"formula": "Na2SO3", "space_group": "P-3", "property": "band gap", "method": {"name": "HSE06, without phonons or spin–orbit coupling, but for the values that name the coupling", "program": "dft"}, "notes": ["HSE06's band edges were sought on its k-mesh, at points where the ground state's bands lie at or near their edges, and where its own levels pointed to a narrower gap. So a place that symmetry doesn't fix is usually taken from those bands, and is only rough.", "Coordinates of k are in the reciprocal axes of the conventional cell."], "caution": "The crystal's structure or ground state is in some doubt; see the notes after the results.", "structure": {"cell": {"a": 5.45, "c": 6.051}, "sites": [["Na", "1a", 0, 0, 0], ["Na", "1b", 0, 0, 0.5], ["Na", "2d", "1/3", "2/3", 0.1598], ["S", "2d", "1/3", "2/3", 0.664], ["O", "6g", 0.1213, 0.3809, 0.7669]], "relaxed_in": "r²SCAN", "starting_structure": "a calculated one from the Materials Project"}, "values": {"band_gap_eV": 6.44, "gap_type": "indirect", "valence_top_at": "A", "conduction_bottom_at": "near k = (0.33, 0.33, 0.13)", "least_direct_gap_eV": 6.73, "least_direct_gap_at": "near k = (0.29, 0.29, 0.17)", "band_gap_with_spin_orbit_eV": 6.44}, "ground_state": {"method": "r²SCAN", "program": "dft", "energy_above_hull_meV_per_atom": 69, "band_gap_eV": 5.4, "magnetic_order": "none"}, "notes_on_the_results": {"notes": ["Spin–orbit coupling doesn't change the gap in r²SCAN on this structure, and so is taken not to change HSE06's.", "The remaining notes are on the crystal's structure and ground state.", "Learned potentials relaxed some other structures of this formula and put them higher, and DFT didn't calculate them, so one may still be lower."], "on_the_method": {"known_error": "In our tests on 19 crystals other than halides to which it gave over 6 eV, HSE06 missed the measured gap, mostly an edge of absorption, by 0.65 eV on average, and was usually too narrow."}}, "run_times": {"this_property": ["HSE06 single point with band energies (12 atoms, 36 k-points, bands at 4 k-points): 13 s on 16 vCPUs (AMD EPYC).", "r²SCAN+SOC single point with band energies (12 atoms, 72 k-points, with a search for the band edges over many further k-points): 8 s on 16 vCPUs (AMD EPYC).", "Together these used 5.6 vCPU-minutes.", "Of these, the runs added for a study of the band edges with spin–orbit coupling (methods run: r²SCAN+SOC) used 2.1 vCPU-minutes.", "A calculation may also rest on runs that weren't added for it."]}}